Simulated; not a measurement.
{"material": "amorphous SiO₂/largely crystalline HfO₂ with an oxide layer of 50% Ra and 50% Zr", "family": "dipole layers between amorphous silica and largely crystalline hafnia", "design": {"dopant": "Zr", "codopant": "Ra", "share": 50}, "added_cations_1e14_per_cm2": {"Ra": 3.63, "Zr": 3.63}, "method": "Learned potentials made this structure. NEP89 quenched the two films, and PET-MAD relaxed them, and then, with every mass set to 25 u, melted the middle of the stack at 5000 K, held it at 3200 K for 4.5 ps, cooled it to 1400 K in 9 ps and then to 100 K, and relaxed it. r²SCAN at 500 eV (PAW, Γ point, dipole correction) then relaxed it for up to 12 steps, towards 0.12 eV/Å. Atoms tagged 0 stayed where the potentials put them, and those tagged 2 moved as one body. The undoped stacks' and crystalline oxides' values were calculated beforehand in the DFT code, with the same PAW files. A threshold shift is the vacuum step of a blank, which is the same stack with a layer of HfO₂, less this stack's.", "check_against_measurements": "This method missed its check: for six elements, differences between mean shifts were 0.32 V off, where 0.25 was allowed and predicting no change gives 0.44. That supports a large change's direction, and not its size. The other quantities are unchecked. No measured shift was compared for Ra. No measured shift was compared for Zr.", "limits": "There is no silicon channel, gate metal or fixed charge, and the layer was put at the interface by hand. The potentials have no explicit long-range electrostatics. PET-MAD's energies favour large dipoles more than r²SCAN's do, so it probably exaggerates differences between layers. The slab's free faces can set its gap. The melt's height is fixed by an assumed volume for each oxide, which the added thickness mostly repeats.", "note": "This is one small glass. Its step scatters from glass to glass by 0.6 to 1.2 V, depending on the layer, so only the mean of many is a prediction. A state's shares are as the DFT code divides it among the atoms, and another division would give other shares.", "zero_of_the_shifts": "The blank only adds HfO₂ to HfO₂, which should shift nothing, yet its vacuum step lies 0.26 ± 0.05 V from that of the stack with no layer, for an unknown cause. So the zero of these shifts is unsure by about that much, and those from the blank were mostly more negative than the measured ones.", "threshold_shift_of_all_cells_V": {"mean": -0.737, "standard_error": 0.071, "cells": 128, "mean_from_the_stack_with_no_layer": -0.472}, "r2SCAN": {"vacuum_step_hafnia_less_silica_eV": -0.257, "slab_gap_eV": 3.898, "highest_filled_state_shares": {"Si": 0.0, "O": 0.94, "Hf": 0.03, "Ra": 0.0, "Zr": 0.02}, "lowest_empty_state_shares": {"Si": 0.03, "O": 0.34, "Hf": 0.03, "Ra": 0.02, "Zr": 0.58}, "threshold_shift_V": -1.835, "largest_force_left_eV_per_angstrom": 0.777, "dopants": {"Ra": {"effective_coordination_number": 7.64, "oxygen_bond_angstrom": 2.934, "share_of_its_oxygens_on_Si": 0.38, "share_of_its_oxygens_on_Hf": 0.62}, "Zr": {"effective_coordination_number": 4.65, "oxygen_bond_angstrom": 2.044, "share_of_its_oxygens_on_Si": 0.21, "share_of_its_oxygens_on_Hf": 0.74}}, "Si_O_Si_bridges": 45, "oxygens_on_one_Si": 6, "O_O_bonds": 0}, "structure_from_the_learned_potentials": {"cell_angstrom": [10.5, 10.5, 30.0], "elements": "Si O Si Si Si O O O O Si O O Si O O O O O Si O O Si O O Si Si O Si O Si O O O O Si O O Si O Si O O O Si Si O Si Si Si O Si O O O Si O O O O O O O O Si O O O O O Si O O O Hf Hf Hf Hf Hf Hf O Hf O Hf O O O O O Hf Hf O O O O Hf O O O Hf O O O O O Hf O O O O Hf Hf Hf Hf O O O O O O O O Hf O Hf O O O Hf O O O O Hf O O O O Hf O Hf O O Hf O Ra O Ra O O Zr O O Zr Zr O O O Zr O Ra O O Ra O", "tags": "11110110001110111110001100100110001001000111100100111100011001000011011112122121111121212221122221111212121121221211221111211221112211222222122211111111111111111111", "positions_angstrom": [[9.471, 8.276, 12.154], [8.153, 7.384, 12.716], [6.624, 7.532, 12.176], [2.19, 7.11, 9.741], [8.864, 7.868, 6.635], [9.167, 9.891, 12.181], [1.278, 5.804, 10.13], [5.533, 2.681, 6.972], [7.373, 4.471, 6.332], [2.384, 2.802, 9.188], [0.111, 7.81, 13.134], [9.493, 4.313, 10.609], [5.16, 4.741, 11.959], [10.433, 10.126, 8.863], [3.939, 9.889, 10.647], [8.844, 1.172, 10.136], [9.401, 7.882, 10.533], [3.267, 1.748, 9.994], [8.051, 7.458, 9.709], [9.747, 3.645, 5.684], [7.304, 3.575, 8.777], [9.928, 2.061, 6.064], [5.879, 6.102, 12.544], [1.666, 10.418, 12.126], [4.35, 5.27, 9.092], [6.373, 3.944, 7.483], [2.309, 7.997, 11.087], [0.784, 9.171, 7.851], [3.167, 4.187, 8.973], [2.394, 4.22, 13.262], [1.005, 4.518, 12.402], [6.188, 0.344, 5.954], [8.029, 0.079, 7.799], [1.421, 7.861, 8.537], [0.609, 4.492, 10.79], [2.064, 2.247, 7.725], [4.922, 0.519, 8.306], [6.018, 1.73, 12.249], [10.311, 8.581, 6.714], [8.949, 4.845, 6.465], [3.718, 6.763, 9.172], [2.366, 2.609, 13.658], [2.605, 4.854, 14.72], [8.508, 4.561, 9.318], [4.482, 0.7, 9.865], [1.906, 10.106, 7.168], [2.13, 1.106, 6.591], [8.919, 0.936, 11.744], [5.07, 1.144, 6.806], [5.334, 5.141, 7.824], [4.972, 9.717, 13.779], [6.021, 8.741, 13.024], [5.703, 1.333, 10.712], [7.747, 5.884, 9.78], [7.746, 10.481, 6.193], [3.649, 1.097, 6.008], [9.071, 6.394, 5.96], [3.578, 4.7, 12.287], [5.249, 4.871, 10.37], [9.815, 1.931, 7.693], [0.899, 1.515, 5.593], [5.182, 0.779, 13.281], [9.45, 4.824, 8.022], [9.256, 0.728, 8.632], [8.181, 7.773, 8.12], [7.981, 8.925, 5.754], [5.775, 3.335, 12.501], [7.579, 1.457, 12.463], [8.751, 1.072, 5.476], [2.837, 9.377, 11.75], [6.761, 7.994, 10.6], [1.129, 3.121, 10.127], [8.632, 6.706, 20.921], [7.078, 9.273, 24.095], [9.001, 6.181, 17.761], [8.828, 6.689, 22.996], [5.325, 1.438, 22.993], [4.803, 0.281, 17.1], [5.326, 6.687, 22.997], [0.052, 0.307, 18.151], [6.941, 5.431, 20.143], [7.201, 10.299, 19.347], [10.214, 2.068, 17.005], [2.862, 6.124, 18.454], [1.825, 0.068, 24.464], [5.317, 1.618, 20.862], [0.081, 5.281, 22.516], [2.469, 4.015, 20.149], [0.077, 9.276, 24.095], [1.826, 6.688, 23.0], [0.073, 0.03, 22.511], [1.848, 1.166, 20.882], [5.311, 3.725, 15.864], [3.574, 0.025, 22.509], [0.077, 4.024, 24.097], [7.078, 2.55, 22.705], [1.824, 2.874, 24.521], [6.557, 0.972, 16.284], [10.112, 3.7, 20.639], [5.161, 4.387, 19.916], [7.412, 4.864, 18.137], [8.828, 8.125, 24.523], [5.401, 6.638, 20.899], [5.326, 0.066, 24.466], [7.228, 1.716, 19.842], [0.078, 7.806, 22.705], [5.063, 9.467, 15.359], [10.073, 1.83, 12.467], [8.824, 0.067, 24.47], [7.107, 8.658, 20.508], [8.828, 1.438, 22.995], [3.577, 9.274, 24.094], [0.04, 7.494, 20.279], [1.826, 8.127, 24.524], [0.165, 5.527, 16.909], [5.751, 2.198, 18.403], [7.078, 0.024, 22.51], [3.576, 7.8, 22.708], [0.281, 2.961, 18.923], [9.303, 9.171, 20.541], [1.848, 6.722, 20.959], [4.034, 2.689, 19.587], [0.076, 2.558, 22.702], [0.141, 0.21, 20.176], [8.348, 1.971, 18.163], [7.078, 7.8, 22.706], [8.824, 5.316, 24.467], [3.526, 5.752, 20.327], [9.152, 1.556, 20.837], [4.203, 8.993, 17.758], [5.327, 2.874, 24.52], [3.573, 5.273, 22.514], [1.513, 4.538, 18.153], [3.373, 3.548, 17.798], [7.074, 5.274, 22.512], [3.576, 2.551, 22.706], [5.324, 5.315, 24.47], [3.575, 4.022, 24.097], [8.828, 2.875, 24.523], [1.824, 1.44, 22.992], [1.284, 3.199, 16.518], [5.327, 8.125, 24.52], [7.077, 4.022, 24.095], [1.826, 5.317, 24.476], [8.311, 9.658, 16.948], [8.17, 3.806, 20.47], [9.731, 5.605, 14.34], [10.443, 5.41, 19.555], [0.227, 0.75, 15.386], [0.993, 1.104, 13.559], [3.585, 0.803, 18.845], [3.412, 1.136, 16.014], [3.446, 10.034, 20.395], [3.358, 3.128, 15.831], [7.15, 7.328, 18.98], [3.526, 9.178, 13.228], [8.818, 3.078, 15.911], [6.985, 2.884, 16.77], [5.165, 9.176, 20.646], [5.338, 6.682, 16.73], [1.55, 9.136, 20.013], [10.094, 7.794, 18.364], [1.746, 8.854, 16.901], [8.214, 6.991, 16.195]]}, "structure_after_r2SCAN": {"cell_angstrom": [10.5, 10.5, 30.0], "elements": "Si O Si Si Si O O O O Si O O Si O O O O O Si O O Si O O Si Si O Si O Si O O O O Si O O Si O Si O O O Si Si O Si Si Si O Si O O O Si O O O O O O O O Si O O O O O Si O O O Hf Hf Hf Hf Hf Hf O Hf O Hf O O O O O Hf Hf O O O O Hf O O O Hf O O O O O Hf O O O O Hf Hf Hf Hf O O O O O O O O Hf O Hf O O O Hf O O O O Hf O O O O Hf O Hf O O Hf O Ra O Ra O O Zr O O Zr Zr O O O Zr O Ra O O Ra O", "tags": "11110110001110111110001100100110001001000111100100111100011001000011011112122121111121212221122221111212121121221211221111211221112211222222122211111111111111111111", "positions_angstrom": [[9.495, 8.359, 12.134], [8.153, 7.521, 12.693], [6.641, 7.585, 12.112], [2.18, 7.093, 9.716], [8.864, 7.868, 6.635], [9.064, 9.951, 12.068], [1.26, 5.783, 10.031], [5.533, 2.681, 6.972], [7.373, 4.471, 6.332], [2.384, 2.802, 9.188], [0.141, 8.024, 13.136], [9.491, 4.312, 10.595], [5.133, 4.782, 11.951], [10.433, 10.126, 8.863], [3.844, 9.848, 10.536], [8.79, 1.233, 10.086], [9.427, 7.87, 10.52], [3.27, 1.758, 9.99], [8.074, 7.461, 9.702], [9.747, 3.645, 5.684], [7.304, 3.575, 8.777], [9.928, 2.061, 6.064], [6.007, 6.086, 12.48], [1.603, 10.519, 11.98], [4.35, 5.27, 9.092], [6.373, 3.944, 7.483], [2.197, 7.99, 11.044], [0.784, 9.171, 7.851], [3.167, 4.187, 8.973], [2.349, 4.345, 13.239], [0.973, 4.627, 12.356], [6.188, 0.344, 5.954], [8.029, 0.079, 7.799], [1.421, 7.861, 8.537], [0.617, 4.501, 10.757], [2.064, 2.247, 7.725], [4.922, 0.519, 8.306], [5.923, 1.693, 12.206], [10.311, 8.581, 6.714], [8.949, 4.845, 6.465], [3.718, 6.763, 9.172], [2.532, 2.696, 13.268], [2.431, 4.806, 14.769], [8.505, 4.558, 9.308], [4.448, 0.676, 9.844], [1.906, 10.106, 7.168], [2.13, 1.106, 6.591], [8.859, 1.005, 11.7], [5.07, 1.144, 6.806], [5.334, 5.141, 7.824], [4.81, 9.647, 13.676], [5.962, 8.803, 12.871], [5.69, 1.282, 10.662], [7.763, 5.883, 9.794], [7.746, 10.481, 6.193], [3.649, 1.097, 6.008], [9.071, 6.394, 5.96], [3.586, 5.003, 12.382], [5.233, 4.864, 10.363], [9.815, 1.931, 7.693], [0.899, 1.515, 5.593], [5.017, 0.709, 13.137], [9.45, 4.824, 8.022], [9.256, 0.728, 8.632], [8.181, 7.773, 8.12], [7.981, 8.925, 5.754], [5.699, 3.322, 12.414], [7.5, 1.489, 12.434], [8.751, 1.072, 5.476], [2.704, 9.403, 11.637], [6.765, 8.004, 10.53], [1.123, 3.121, 10.11], [8.158, 6.618, 19.95], [6.625, 9.18, 23.126], [8.477, 5.833, 16.894], [8.375, 6.595, 22.027], [4.872, 1.344, 22.025], [4.686, -0.143, 16.804], [4.873, 6.593, 22.028], [-0.393, 0.043, 17.316], [6.44, 5.024, 19.275], [6.352, 9.864, 18.074], [9.763, 1.728, 16.241], [2.41, 5.802, 17.475], [1.372, -0.026, 23.496], [4.96, 1.5, 20.012], [-0.372, 5.187, 21.548], [1.771, 3.884, 19.413], [-0.376, 9.182, 23.127], [1.373, 6.594, 22.032], [-0.38, -0.064, 21.543], [1.286, 1.308, 19.906], [5.007, 3.489, 15.186], [3.122, -0.069, 21.541], [-0.376, 3.93, 23.129], [6.625, 2.457, 21.737], [1.371, 2.78, 23.552], [6.187, 0.656, 15.533], [9.952, 3.623, 19.712], [4.567, 4.051, 19.121], [6.961, 4.41, 17.338], [8.375, 8.031, 23.554], [4.94, 6.417, 19.912], [4.873, -0.028, 23.498], [6.726, 1.123, 18.96], [-0.375, 7.712, 21.737], [4.888, 9.016, 15.169], [10.004, 1.963, 12.336], [8.372, -0.027, 23.502], [6.715, 8.22, 19.48], [8.375, 1.344, 22.027], [3.124, 9.18, 23.125], [-0.443, 7.358, 19.251], [1.373, 8.034, 23.556], [-0.449, 5.033, 15.896], [5.276, 1.814, 17.599], [6.626, -0.07, 21.541], [3.123, 7.706, 21.74], [-0.151, 2.826, 17.876], [8.7, 9.047, 19.492], [1.437, 6.636, 19.975], [3.273, 2.333, 19.094], [-0.377, 2.464, 21.734], [-0.311, 0.084, 19.275], [7.92, 1.649, 17.445], [6.624, 7.707, 21.738], [8.37, 5.222, 23.499], [3.024, 5.504, 19.374], [8.615, 1.331, 19.918], [3.583, 8.659, 17.594], [4.874, 2.78, 23.551], [3.12, 5.179, 21.545], [1.046, 4.334, 17.05], [2.754, 3.037, 17.236], [6.621, 5.181, 21.543], [3.123, 2.457, 21.738], [4.872, 5.221, 23.501], [3.122, 3.928, 23.129], [8.375, 2.781, 23.554], [1.371, 1.346, 22.023], [0.934, 2.615, 15.393], [4.874, 8.031, 23.552], [6.624, 3.928, 23.127], [1.373, 5.223, 23.508], [8.005, 9.186, 15.473], [8.049, 3.855, 19.756], [8.824, 4.775, 13.51], [10.104, 5.294, 18.551], [-0.196, 0.291, 14.729], [0.961, 1.235, 13.439], [3.253, 0.473, 18.279], [3.204, 0.629, 15.466], [3.122, 9.342, 19.422], [3.235, 2.594, 15.377], [6.663, 6.851, 18.007], [3.401, 9.109, 13.076], [8.366, 2.69, 15.098], [6.611, 2.542, 16.089], [4.928, 8.964, 20.036], [4.851, 6.227, 15.923], [0.946, 8.962, 19.179], [9.561, 7.536, 17.317], [1.292, 8.607, 15.924], [7.603, 6.429, 15.302]]}, "run_times": ["melt and quench of 2 cells with the learned potential PET-MAD, 64 runs (164 atoms): 1,951 to 5,797 s each on 4 vCPUs (AMD EPYC, Intel Xeon).", "r²SCAN relaxation, 128 runs (164 atoms): 260 to 1,866 s each on 16 vCPUs (AMD EPYC, Intel Xeon).", "HSE06 single point, 4 runs (164 atoms): 632 to 1,075 s each on 16 vCPUs (AMD EPYC, Intel Xeon)."]}